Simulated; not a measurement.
{"formula": "Nb3SeBr4Cl3", "space_group": "P3m1", "property": "relaxed structure and formation energy", "method": {"name": "r²SCAN+rVV10", "program": "dft", "known_error": "On layered crystals in our tests, it missed measured formation enthalpies by 0.08 eV per atom and volumes by 1.9% on average. Its competing phases and elements may have used any of our builds. Put on one zero, their energies agreed within 0.13 meV per atom in nine of ten, but about one magnetic run in fifty ended in another state."}, "notes": ["The hull is built from a list of measured and predicted phases of these elements, in the same method. Most of those were relaxed by a learned potential and then loosely by DFT, which in a few left the potential's cell as it was.", "In our tests the cohesive energies of 22 transition metals missed by 0.4 eV per atom on average, and a compound carries its elements' errors in proportion.", "A label such as Br1 counts that element's sites, in the structure's order.", "The formation energy is relative to bcc Nb, trigonal Se, solid Br₂ and Cl₂ molecules.", "Our list of phases has no other structure of this formula, so none was compared."], "caution": "Some of these results are doubtful; see the notes after them.", "values": {"formation_energy_eV_per_atom": -1.361, "energy_above_hull_meV_per_atom": 0, "cohesive_energy_eV_per_atom": 4.35, "band_gap_eV": 0.98, "gap_is_direct": true, "least_direct_gap_eV": 0.98, "density_g_per_cm3": 4.81, "volume_Å3_per_atom": 24.61, "magnetic_order": "none", "dimensions_of_bonding": 2, "is_polar": true, "nearest_neighbours_Å": {"Nb–Cl": 2.42, "Nb–Se": 2.51, "Nb–Br": 2.68}, "neighbours": {"Nb": "2 Cl at 2.42 Å, 1 Se at 2.51 Å, 3 Br (2 at 2.68 and 1 at 2.82 Å) and 2 Nb at 2.86 Å [NbCl₂SeBr₃ octahedron, angles 81 to 108°]", "Se": "3 Nb at 2.51 Å", "Br1": "3 Nb at 2.82 Å", "Br2": "2 Nb at 2.68 Å (103° apart)", "Cl": "2 Nb at 2.42 Å (72° apart)"}, "lowest_mixture_of_other_formulas": [{"formula": "Nb3SeBr7", "space_group": "P3m1", "share_of_atoms": 0.571, "formation_energy_eV_per_atom": -1.156, "structure_is_by_analogy": true}, {"formula": "Nb3SeCl7", "space_group": "P-3m1", "share_of_atoms": 0.429, "formation_energy_eV_per_atom": -1.62, "structure_is_by_analogy": true}], "energy_above_that_mixture_meV_per_atom": -6}, "structure": {"cell": {"a": 7.044, "c": 6.299}, "sites": [["Nb", "3d", 0.1354, 0.8646, 0], ["Se", "1a", 0, 0, 0.3005], ["Br", "1b", "1/3", "2/3", 0.7678], ["Br", "3d", 0.5019, 0.4981, 0.2288], ["Cl", "3d", 0.8349, 0.1651, 0.7537]], "relaxed_in": "r²SCAN+rVV10", "before_relaxation": {"source": "a calculated one, made by putting other elements into a structure from the Materials Project or the Crystallography Open Database and relaxing it with the learned potential PET-OMat", "space_group": "P3m1", "cell": {"a": 7.156, "c": 7.288}, "sites": [["Nb", "3d", 0.1354, 0.8646, 0], ["Se", "1a", 0, 0, 0.2622], ["Br", "1b", "1/3", "2/3", 0.7999], ["Br", "3d", 0.5013, 0.4987, 0.1958], ["Cl", "3d", 0.839, 0.161, 0.7821]]}}, "notes_on_the_results": {"notes": ["DFT reaches this structure both by itself and after a learned potential has taken the relaxation's first steps. No distortion of lower symmetry was looked for, except any that an order of spins or orbitals brings, so the crystal may be unstable against one.", "Through its 1 Se, 3 Br and 2 Cl, Nb shares edges with 4 Nb.", "The strongest bonds, judged by their lengths, form layers, and the shortest contact between those is Se–Cl at 3.49 Å.", "No lower state came from starting with parallel or opposed spins.", "The band gap is direct, at M.", "At its size, the gap in r²SCAN+rVV10 is typically 20 to 40% too narrow, by our tests, and can be under half the real one."]}, "run_times": {"relaxation_and_ground_state": ["The learned potential PET-MAD, first guess at the structure, which DFT may not use (11 atoms): 12 s on 4 vCPUs (Intel Xeon).", "r²SCAN+rVV10 single point, 6 runs (11 atoms): from 10 s (48 k-points, light settings) to 25 s (6×6×6 k-mesh) on 4 vCPUs (Intel Xeon), summing to 2.1 min.", "r²SCAN+rVV10 relaxation, 2 runs (11 atoms): 6 s (162 k-points, 2 steps) and 19 s (80 k-points, 7 steps) on 16 vCPUs.", "r²SCAN+rVV10 relaxation, 2 runs (11 atoms, 48 k-points): 15 s (2 steps) and 25 s (7 steps) on 4 vCPUs (Intel Xeon).", "r²SCAN+rVV10 single point with band energies (11 atoms, 48 k-points, bands at 56 k-points): 12 s on 16 vCPUs (Intel Xeon).", "r²SCAN+rVV10 single point with band energies (11 atoms, 48 k-points, bands at 31 k-points): 13 s on 4 vCPUs (Intel Xeon).", "Together these used 23 vCPU-minutes."]}}